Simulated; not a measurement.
{"formula": "PtSBr2", "space_group": "P-1", "property": "relaxed structure and formation energy", "method": {"name": "r²SCAN+rVV10", "program": "our DFT code", "known_error": "On crystals of molecules or chains in our tests, it missed measured formation enthalpies by 0.07 eV per atom and volumes by 3% on average. Its competing phases and elements may have used any of our builds. Put on one zero, their energies agreed within 0.13 meV per atom in nine of ten, but about one magnetic run in fifty ended in another state."}, "notes": ["The values with spin–orbit coupling rest on a further run, with no atom moved. All the others leave it out. In our tests on six compounds, our DFT code and VASP differed by 0.01 eV per atom on average in the coupling's effect on the formation energy.", "The hull is built from a list of measured and predicted phases of these elements, in the same method. Most of those were relaxed by a learned potential and then loosely by DFT, which in a few left the potential's cell as it was.", "In our tests the cohesive energies of 22 transition metals missed by 0.4 eV per atom on average, and a compound carries its elements' errors in proportion.", "A label such as Br1 counts that element's sites, in the structure's order.", "The formation energy is relative to fcc Pt, orthorhombic S₈ and solid Br₂.", "In our tests on compounds of Rh, Ir, Pd, Pt or Au with oxygen or a halogen, the gap in r²SCAN+rVV10 was typically 30 to 50% narrower than HSE06's, which may itself be too wide."], "values": {"formation_energy_eV_per_atom": -0.276, "energy_above_hull_meV_per_atom": 89, "cohesive_energy_eV_per_atom": 3.32, "band_gap_eV": 1.64, "gap_is_direct": true, "least_direct_gap_eV": 1.64, "density_g_per_cm3": 6.31, "volume_Å3_per_atom": 25.46, "magnetic_order": "none", "formation_energy_with_spin_orbit_eV_per_atom": -0.258, "band_gap_with_spin_orbit_eV": 1.57, "least_direct_gap_with_spin_orbit_eV": 1.57, "dimensions_of_bonding": 1, "is_polar": false, "nearest_neighbours_Å": {"Pt–S": 2.25, "S–Br": 2.26, "Pt–Br": 2.51}, "neighbours": {"Pt": "2 S at 2.25 and 2.26 Å (83° apart) and 2 Br at 2.51 Å [PtS₂Br₂ square, angles 83 to 97°]", "S": "2 Pt at 2.25 and 2.26 Å and 1 Br at 2.26 Å", "Br1": "2 Pt at 2.51 Å (95° apart)", "Br2": "1 S at 2.26 Å"}, "shortest_distances_of_other_pairs_Å": {"Pt–Pt": 3.37}, "lowest_mixture_of_other_formulas": [{"formula": "PtBr4", "space_group": "Pbca", "share_of_atoms": 0.625, "formation_energy_eV_per_atom": -0.318, "structure_is_by_analogy": true}, {"formula": "PtS2", "space_group": "P-3m1", "share_of_atoms": 0.375, "formation_energy_eV_per_atom": -0.444, "structure_is_from": "the Materials Project"}], "energy_above_that_mixture_meV_per_atom": 89}, "structure": {"cell": {"a": 4.119, "b": 7.065, "c": 8, "alpha": 102.91, "beta": 99.1, "gamma": 111.44}, "sites": [["Pt", "2i", 0.0144, 0.2646, 0.001], ["S", "2i", 0.1045, 0.4817, 0.8285], ["Br", "2i", 0.0606, 0.9577, 0.7918], ["Br", "2i", 0.3599, 0.6972, 0.4205]], "relaxed_in": "r²SCAN+rVV10", "before_relaxation": {"source": "a calculated one from the Alexandria database", "space_group": "P-1", "cell": {"a": 4.851, "b": 7.149, "c": 8.394, "alpha": 103.09, "beta": 102.71, "gamma": 109.64}, "sites": [["Pt", "2i", 0.0029, 0.2617, 0.0003], ["S", "2i", 0.0685, 0.4722, 0.8347], ["Br", "2i", 0.0371, 0.9547, 0.7993], ["Br", "2i", 0.3481, 0.6916, 0.4102]]}}, "notes_on_the_results": {"notes": ["DFT reaches this structure both by itself and after a learned potential has taken the relaxation's first steps. No distortion of lower symmetry was looked for, except any that an order of spins or orbitals brings, so the crystal may be unstable against one.", "The strongest bonds, judged by their lengths, form chains, and the shortest contact between those is Pt–S at 3.29 Å.", "Another structure of this formula, one from our own calculations in space group P-4m2, lies 48 meV per atom below the crystal. That structure has a formation energy of −0.323 eV per atom and 32.9 Å³ per atom, and is listed with 16 atoms in its primitive cell. On its own mesh of k-points, that structure's gap is 0.1 eV in r²SCAN+rVV10 (a full calculation, which looks between those k-points, may find it up to 1 eV narrower, or closed).", "No moments survive from a start with parallel spins.", "The band gap is direct, at the zone-boundary point k = (0.5, 0, −0.5). Here k is in the reciprocal axes of the conventional cell."]}, "run_times": {"relaxation_and_ground_state": ["The learned potential PET-MAD, first guess at the structure, which DFT may not use (8 atoms): 14 s on 4 vCPUs (Intel Xeon).", "Our DFT code, r²SCAN+rVV10 single point (8 atoms, 60 k-points, spin-polarised): 6 s on 16 vCPUs (Intel Xeon).", "Our DFT code, r²SCAN+rVV10 single point, 2 runs (8 atoms): 11 s (32 k-points) and 24 s (48 k-points, spin-polarised) on 4 vCPUs (Intel Xeon).", "Our DFT code, r²SCAN+rVV10 relaxation, 4 runs (8 atoms): from 3 s (32 k-points, 2 steps) to 11 s (200 k-points, 2 steps) on 16 vCPUs, summing to 29 s.", "Our DFT code, r²SCAN+rVV10 relaxation (8 atoms, 24 k-points, 7 steps): 21 s on 4 vCPUs (Intel Xeon).", "Our DFT code, r²SCAN+rVV10 single point with band energies (8 atoms, 60 k-points, bands at 178 k-points): 8 s on 16 vCPUs (Intel Xeon).", "Our DFT code, r²SCAN+rVV10 single point with band energies (8 atoms, 60 k-points, bands at 7 k-points): 13 s on 4 vCPUs (Intel Xeon).", "Our DFT code, r²SCAN+rVV10+SOC single point with band energies (8 atoms, 32 k-points, bands at 12 k-points): 4 s on 16 vCPUs (AMD EPYC).", "Together these used 18 vCPU-minutes."]}}